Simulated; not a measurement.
{"formula": "V3Ga2Al", "space_group": "Cmmm", "property": "plasma frequency and Fermi velocity", "method": {"name": "r²SCAN", "program": "The DFT code and BoltzTraP2 26.3.1", "known_error": "In our tests on 28 metals, its plasma frequencies missed the measured ones by 13% in the median and were mostly too high, most of all in the magnets Fe and FeSn, at 1.7 and 2.6 times the measured."}, "notes": ["BoltzTraP2 interpolated the bands from 485 irreducible k-points. The sums over the Fermi surface are at 300 K, without spin–orbit coupling. The plasma frequency is Drude's, unscreened. All electrons are taken to have one mean free path λ, which isn't calculated. Correlations that make electrons heavier are left out.", "These are the figures of the magnetic order that is given, and can change much with that order.", "The remaining notes are on the crystal's structure and ground state.", "r²SCAN can give a metal moments that are too large, or that the real one lacks, and can choose the wrong order.", "r²SCAN's large moments on V made several metals' volumes over 5% too large in our tests."], "structure": {"cell": {"a": 3.843, "b": 11.618, "c": 3.885}, "sites": [["V", "2a", 0, 0, 0], ["V", "4i", 0, 0.3324, 0], ["Ga", "4j", 0, 0.1656, 0.5], ["Al", "2c", 0.5, 0, 0.5]], "relaxed_in": "r²SCAN", "starting_structure": "a calculated one from the Alexandria database"}, "values": {"plasma_frequency_eV": 3.88, "rms_fermi_velocity_1e5_m_per_s": 4.07, "resistivity_times_mean_free_path_1e-16_ohm_m2": 14.3, "lowest_plasma_frequency_eV": 3.63, "highest_plasma_frequency_eV": 4.26, "resistivity_times_mean_free_path_along_best_axis_1e-16_ohm_m2": 11.4, "resistivity_times_mean_free_path_along_worst_axis_1e-16_ohm_m2": 16.8}, "ground_state": {"method": "r²SCAN", "program": "dft", "energy_above_hull_meV_per_atom": 9, "magnetic_order": "antiferromagnetic"}, "notes_on_the_results": {"notes": ["The plasma frequency is 4.26 eV along c, 3.71 along a and 3.63 along b, with a root mean square of 3.88. On their own k-mesh, these sums have 0.50 states per eV and atom at the Fermi level.", "The resistivity times λ is 11.4 × 10⁻¹⁶ Ω m² along c, 15.9 along a and 16.8 along b, with a harmonic mean of 14.3."]}, "run_times": {"this_property": ["r²SCAN single point with band energies, 5 runs (12 atoms, 540 k-points, spin-polarised): from 17 s (bands at 77 k-points) to 46 s (bands at 485 k-points) on 16 vCPUs (AMD EPYC), summing to 2.5 min.", "BoltzTraP2, band interpolation and Boltzmann transport, 3 runs (12 atoms, 14 bands): from 5 s (77 irreducible k-points) to 7 s (485 irreducible k-points) on 4 vCPUs (AMD EPYC), summing to 17 s.", "Together these used 42 vCPU-minutes."]}}